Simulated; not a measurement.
{"step": "Ni(tmeda)Cl2* → Ni(CH3N(CH2)CH2CH2N(CH3)CH3)Cl2* + H*", "abbreviations": {"tmeda": "tetramethylethylenediamine, C6H16N2"}, "face": "NiSi(111)", "about": "Part of a network of reactions for the thermal atomic layer deposition of NiSi on itself. The slab was cut from the crystal at rev-vdW-DF2's lattice (a = 5.156, b = 3.364, c = 5.600 Å), and is 8.2 Å thick, with its lowest 57% of atoms held and Ni and Si outermost. In rev-vdW-DF2 it had the lowest surface energy, by only 1 to 3%, of 39 endings of 9 low-index faces that aren't polar, each in its smallest cell, at chemical potentials midway between those of the film's equilibria with its two neighbouring solids. In rev-vdW-DF2's tests of this slab with Cl, CO and an adatom, a finer k-mesh than the energies' moved an energy of adsorption by up to 0.01 eV (0.8%), a wider cell (where the site was the same) by 0.009 eV (0.7%), and more held layers by 0.03 eV (2.3%), where the percentages are of those energies' mean size.", "method": "Plane-wave PAW DFT in our DFT code. rev-vdW-DF2 made the structures and vibrations, from starts that learned potentials proposed, and r²SCAN+rVV10, optB88-vdW and RPBE are single points on those structures. optB88-vdW is close kin to rev-vdW-DF2, so their agreement shows little, and RPBE has no dispersion, so it binds large fragments too weakly. A star marks what is adsorbed. Each fragment is alone in its cell on a clean face, where a film that grows is crowded and rough. Energies are electronic, with no zero-point energy unless they say so. The slab is Ni56Si64, with its lowest 68 atoms held, in a cell of 1.54 nm² by 27.5 Å, with a dipole correction. Its k-mesh is 2×2 shifted for structures and 3×3 shifted for energies, which are extrapolated from a Gaussian smearing of 0.2 eV. Each energy had a search for lower electronic states. rev-vdW-DF2's also tested for a magnet, and the other methods have spin only where it found one. Wavenumbers are with the slab held still, so by the reduced mass the stretch of a bond to one of its atoms is too low, by up to about half where that atom is much the lighter. Reactants and products are each at their lowest found, and apart, from runs that aren't among those timed here. For a metal complex that any cycle doses, a whole silane, H2, O2, O3 and N2O, that is only among the forms in which it lands from the gas. Free molecules and solids were relaxed in rev-vdW-DF2 too, in cells and meshes of their own, and each method has one cutoff for them and the slab. Atoms count as bonded within 1.22 times the sum of their covalent radii plus 0.1 Å, and hollows of different stacking aren't told apart.", "search": "The learned potential PET-MAD began 18 scans and 40 guesses with the bonds half made, and refined the lowest, which it also tried at 24 other places. Another learned potential climbed from 32 copies of the lowest tops. DFT tried 3 of the lowest paths, and a lower one may exist. Moves between sites and conformers are taken to be faster than the step. One calculator jumped between all these structures, which is the likely cause of any warning on its trajectory's energy.", "known_errors": ["Against 15 barriers of small molecules on Ru, Rh, Ir and NiAl, derived from measurements (three are those of functionals that match molecular beams, one of them RPBE), the mean absolute error was 0.41 eV (46% of the mean size) in rev-vdW-DF2, 0.50 (55%) in r²SCAN+rVV10, 0.35 (39%) in optB88-vdW and 0.16 (18%) in RPBE. On average rev-vdW-DF2 put the 7 from the gas 0.56 eV (77%) too low, the 5 splittings on the surface 0.29 eV (31%) too low and the 3 recombinations 0.28 eV (22%) too high. In rev-vdW-DF2, 29 differences between them of over 0.2 eV (0.87 on average) were 58% off, and 86% had the right sign. So rev-vdW-DF2 missed our pass mark (0.2 eV and 25%, with differences under 50% off and 85% right in sign). RPBE met it. Trends between faces are barely tested. No measured case had a halogen, a precursor or a large ligand, or was on Mo or a silicide.", "In all 26 whole reactions that were checked against tabulated enthalpies (of metal halides, carbonyls and RuO₄), all four methods put the way from the gaseous precursor to the film too far uphill, by a mean 1.6 to 1.9 eV a molecule (47% to 57% of the mean size). Their spread doesn't show this error, and how it's shared among the steps is unknown.", "A random 162 steps were searched again on PET-MAD alone, about three times as hard and from another seed. In rev-vdW-DF2 its top was over 0.1 eV lower (about 14% of a typical barrier) in 24, and that much higher in 11. Only 10 of the lower ones were converged saddles that lead to the products, and those were at most 0.5 eV lower.", "As a test of the program alone, VASP made r²SCAN+rVV10 single points on the same structures for 1099 steps of smaller fragments without spin. Its barriers differed from our DFT code's by a mean 0.004 eV (0.6% of their mean size), and by at most 0.03."], "outcome": "The top is a saddle that was converged on DFT's forces, with a negative curvature along its mode. DFT relaxations from its two sides gave the structures before and after it. Those could stop at 0.05 eV/Å, so either may be a shelf and no true minimum.", "top_above_the_reactants_eV": {"r²SCAN+rVV10": 1.73, "optB88-vdW": 1.75, "RPBE": 1.93}, "top_above_the_free_molecule_eV": {"r²SCAN+rVV10": -0.45, "optB88-vdW": -0.61, "RPBE": 1.44, "signs": "differ, but only by RPBE's"}, "reaction_energy_eV": {"rev-vdW-DF2": -1.69, "r²SCAN+rVV10": -1.56, "optB88-vdW": -1.6, "RPBE": -1.27, "range": "0.42 eV, 27% of their mean size (0.13 eV without RPBE)", "signs": "agree"}, "rates": {"about": "By transition-state theory, at kT/h over the highest in free energy of the top and the two sides, with no tunnelling, diffusion or count of equivalent paths. Where two fragments meet, a constant is per site, and is to be multiplied by both coverages. The adsorbate's atoms vibrate harmonically on a rigid slab, with imaginary modes and those under 50 cm⁻¹ raised to that, which understates the entropy of what is loosely bound.", "°C": [200, 300, 400], "forward": {"rev-vdW-DF2_zero_point_change_to_the_top_eV": -0.17, "rev-vdW-DF2_prefactor_over_the_top_at_300_°C_per_s": "8.2e+11", "log10_rate_constant_per_s": {"rev-vdW-DF2": [-3.7, -1.0, 1.0], "r²SCAN+rVV10": [-4.8, -1.8, 0.2], "optB88-vdW": [-4.9, -2.0, 0.1], "RPBE": [-6.9, -3.6, -1.3], "range": [3.2, 2.6, 2.3], "range_without_RPBE": [1.2, 1.0, 0.9]}}, "backward": {"rev-vdW-DF2_zero_point_change_to_the_top_eV": -0.05, "rev-vdW-DF2_prefactor_over_the_top_at_300_°C_per_s": "1.1e+13", "log10_rate_constant_per_s": {"rev-vdW-DF2": [-21.9, -15.8, -11.5], "r²SCAN+rVV10": [-21.5, -15.5, -11.2], "optB88-vdW": [-22.1, -16.0, -11.6], "RPBE": [-20.6, -14.7, -10.6], "range": [1.5, 1.3, 1.0], "range_without_RPBE": [0.6, 0.5, 0.4]}}, "from_the_gas": {"about": "Of an ideal gas that is trapped at every collision, and then either leaves or takes this step, on 15 sites a nm².", "collisions_per_site_and_s_at_10_Pa": [5200.0, 4700.0, 4300.0], "log10_chance_per_collision": {"rev-vdW-DF2": [0.0, 0.0, -0.2], "r²SCAN+rVV10": [-0.1, -0.4, -0.9], "optB88-vdW": [0.0, 0.0, -0.1], "RPBE": [-19.3, -16.8, -14.9], "range": [19.3, 16.8, 14.8], "range_without_RPBE": [0.1, 0.4, 0.8]}}}, "in_rev-vdW-DF2": {"apart": {"Ni(tmeda)Cl2*": "Ni to 1 Si; Cl to 1 Si (×2)", "Ni(CH3N(CH2)CH2CH2N(CH3)CH3)Cl2*": "Ni to 1 Ni and 3 Si; C to 1 Si; Cl to 1 Ni; Cl to 1 Si", "H*": "H to 1 Si"}, "along_the_path": {"before": {"eV_against_the_top_on_the_structures_mesh": -1.42, "parting_C2–H5_Å": 1.1, "bonded": "Cl to 1 Si (×2)"}, "top": {"eV_against_the_top_on_the_structures_mesh": 0.0, "bonded": "C to 1 Ni; H to 1 Ni and 1 Si; Cl to 1 Si (×2)"}, "after": {"eV_against_the_top_on_the_structures_mesh": -1.19, "parting_C2–H5_Å": 3.06, "bonded": "C to 1 Ni; H to 1 Si; Cl to 1 Si (×2)"}}, "at_the_top": {"bonds_to_the_slab_Å": {"C2–Ni(s)": [2.19], "H5–Ni(s)": [1.6], "H5–Si(s)": [1.83], "Cl26–Si(s)": [2.26], "Cl27–Si(s)": [2.22]}, "own_bonds_Å": {"Ni1–N6": 2.08, "C2–N6": 1.48, "N6–C7": 1.48, "N6–C11": 1.49, "C11–C14": 1.51, "Ni1–N17": 2.04, "C14–N17": 1.48, "N17–C18": 1.48, "N17–C22": 1.48, "Ni1–Cl26": 2.26, "Ni1–Cl27": 2.38}, "bader_charge_e": -0.86, "bader_charges_e": {"Ni1": 0.64, "C2": 0.12, "N6": -0.92, "C7": 0.3, "C11": 0.3, "C14": 0.3, "N17": -0.93, "C18": 0.29, "C22": 0.28, "Cl26": -0.68, "Cl27": -0.69}, "work_function_eV": {"clean": 4.92, "with_it": 3.48}, "d_band_centre_of_the_bonded_atoms_when_clean_eV": -2.01, "moment_of_the_cell_μB": 1.01, "largest_move_of_a_slab_atom_Å": 0.29, "wavenumbers_cm-1": "1008i 43 52 65 77 97 119 128 142 153 170 188 196 214 230 233 237 261 267 278 296 303 326 382 399 436 449 475 533 581 654 753 775 825 909 927 970 989 996 1024 1061 1075 1106 1127 1141 1160 1188 1223 1233 1257 1265 1332 1367 1382 1388 1405 1410 1421 1427 1435 1438 1439 1444 1445 1460 1497 2882 2896 2898 2903 2915 2925 2960 2986 2988 2992 3007 3016 3051 3054 3055", "structure_Å": "Ni1 0.00 0.00 2.54; C2 2.91 -0.05 1.99; H3 2.98 -1.12 1.77; H4 3.93 0.30 2.26; H5 2.79 1.36 1.17; N6 1.99 0.16 3.12; C7 2.32 1.44 3.79; H8 2.31 2.25 3.06; H9 1.57 1.66 4.56; H10 3.32 1.38 4.25; C11 2.17 -0.94 4.12; H12 3.24 -1.18 4.23; H13 1.81 -0.57 5.09; C14 1.39 -2.16 3.69; H15 1.48 -2.97 4.45; H16 1.77 -2.56 2.74; N17 -0.04 -1.81 3.48; C18 -0.72 -1.57 4.77; H19 -1.78 -1.38 4.58; H20 -0.63 -2.46 5.43; H21 -0.30 -0.70 5.29; C22 -0.71 -2.95 2.81; H23 -1.76 -2.70 2.61; H24 -0.66 -3.85 3.45; H25 -0.19 -3.16 1.86; Cl26 -0.08 2.17 1.90; Cl27 -2.35 -0.09 2.14; Ni(s) 2.36 0.46 -0.07; Si(s) 3.56 2.61 0.07; Si(s) 0.32 1.59 -0.24; Si(s) -2.26 -0.54 -0.04"}}, "notes": ["Whatever has over nine atoms other than H is in a wider cell than the rest. Each energy is taken against its own cell's clean slab.", "The top's structure and vibrations were found without spin. Its single point has spin, which lowers it by 0.16 eV in rev-vdW-DF2."], "doubts": ["Some of these results are doubtful; see the notes after them."], "notes_on_the_results": {"doubts": ["Each method takes the free molecule at its own lowest spin, with 0 unpaired electrons in rev-vdW-DF2, but 2 in r²SCAN+rVV10 and 2 in RPBE. On the surface they all began from rev-vdW-DF2's spin, so one that favours another may bind it too weakly, by up to several tenths of an eV.", "On PET-MAD the molecule broke as it landed in 17 of 112 tries, so it probably also has a faster way to split than this one."]}, "run_times": ["a search for a fragment's poses with the learned potential PET-MAD (147 atoms): 1,884 s on 16 vCPUs (AMD EPYC).", "a search for a step's saddles with the learned potential PET-MAD (147 atoms): 3,612 s on 16 vCPUs (AMD EPYC).", "rev-vdW-DF2 search for a saddle and its ends in our DFT code, with the learned potential PET-MAD choosing the steps, 3 runs (147 atoms): 1,090 to 10,915 s each on 16 vCPUs (AMD EPYC, Intel Xeon).", "rev-vdW-DF2 relaxation of a slab in our DFT code (120 atoms): 55 s on 16 vCPUs (AMD EPYC).", "rev-vdW-DF2 single point on a slab in our DFT code, with a search for lower electronic states, 3 runs (120 to 147 atoms): 36 to 971 s each on 16 vCPUs (AMD EPYC).", "r²SCAN+rVV10 single point on a slab in our DFT code, with a search for lower electronic states (120 atoms): 214 s on 16 vCPUs (AMD EPYC).", "optB88-vdW single point on a slab in our DFT code, with a search for lower electronic states (120 atoms): 69 s on 16 vCPUs (AMD EPYC).", "RPBE single point on a slab in our DFT code, with a search for lower electronic states (120 atoms): 54 s on 16 vCPUs (AMD EPYC).", "searches for saddles and their ends with a learned potential, and not DFT (147 atoms): 36 s on one shared H100.", "r²SCAN+rVV10 single point on a slab in our DFT code, with a search for lower electronic states (147 atoms): 526 s on 32 vCPUs (AMD EPYC).", "optB88-vdW single point on a slab in our DFT code, with a search for lower electronic states (147 atoms): 350 s on 32 vCPUs (Intel Xeon).", "RPBE single point on a slab in our DFT code, with a search for lower electronic states (147 atoms): 312 s on 32 vCPUs (AMD EPYC).", "rev-vdW-DF2 force constants of an adsorbate by finite differences in our DFT code, 5 runs (147 atoms): 905 to 1,186 s each on 16 vCPUs (AMD EPYC)."]}